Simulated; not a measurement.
{"formula": "YRh2Al3", "space_group": "P6/mmm", "property": "optical response and colour of a metal", "method": {"name": "r²SCAN", "program": "dft", "known_error": "In our tests on 21 metals, its reflectance near 633 nm missed the measured one by 4 percentage points in the median, but by 19 to 28 in copper, TiN and AuAl₂, and in an earlier test by 38 in VN."}, "notes": ["The spectrum is that of independent particles, without local fields or spin–orbit coupling. The free electrons' damping isn't calculated, but taken as 0.1 eV. The transitions between bands are smeared by 0.1 eV, and their lifetimes, which would smooth peaks and dips, are left out.", "A reflectance is a flat surface's at normal incidence, and the colour is that of its mirror reflection in daylight. They and ε are means over polarisations. The film is free-standing and has that mean ε, and the sunlight is AM1.5G. The sphere is far smaller than the wavelength, and a value for a range is a mean over photon energy. The dip is the lowest clear local minimum from 390 to 750 nm, and its place is only rough.", "The lowest plasmon is taken as the first energy at which ε₁ rises through zero with an ε₂ under 2, or under 5 if that zero is sharp. The strongest peak of energy loss can lie far higher. Over 8 eV ε₁ often grazes zero, so the plasmon can be many eV wide, and another zero could have counted. Its energy hasn't been tested against measurement."], "structure": {"cell": {"a": 5.378, "c": 4.066}, "sites": [["Y", "1a", 0, 0, 0], ["Rh", "2c", "1/3", "2/3", 0], ["Al", "3g", 0.5, 0, 0.5]], "relaxed_in": "r²SCAN", "starting_structure": "a calculated one from the Alexandria database"}, "values": {"unscreened_plasma_energy_of_free_electrons_eV": 4.83, "least_unscreened_plasma_energy_over_polarisations_eV": 3.83, "polarisation_of_plasmon_and_onset": "along c", "lowest_plasmon_eV": 16.5, "interband_onset_eV": null, "reflectance_percent": {"450 nm": 38, "550 nm": 42, "633 nm": 51, "650 nm": 54}, "permittivity_at_633_nm": {"ε1": -3.3, "ε2": 7.8}, "dip_in_reflectance": {"wavelength_nm": 400, "reflectance_percent": 30}, "interband_ε2": {"0.5 eV": 76, "0.75 eV": 45, "1 eV": 32, "1.25 eV": 19, "1.5 eV": 10, "2 eV": 7.4, "3 eV": 6.1, "5 eV": 8.3}, "plasmonic_quality_−ε1/ε2_at_633_nm": 0.42, "colour_CIELAB": {"L*": 71, "a*": 1, "b*": 5, "C*": 5}, "sunlight_absorbed_by_an_opaque_piece_percent": 40, "daylight_through_a_10_nm_film_percent": 43, "width_of_hyperbolic_range_eV": 0.0, "absorption_of_a_small_sphere_in_water_um2_per_um3": {"400 to 700 nm": 25, "700 to 1350 nm": 6.7}, "mean_interband_ε2_from_800_to_2500_nm": 33}, "ground_state": {"method": "r²SCAN", "program": "dft", "energy_above_hull_meV_per_atom": 57, "magnetic_order": "none"}, "notes_on_the_results": {"notes": ["The free electrons' plasma energy is 4.83 eV (3.8 across c and 6.4 along c). The plasmon is given for light polarised along c, where the crystal conducts best. That polarisation's ε₁ first rises through zero at 3.11 eV, but with an ε₂ of 6.7 that is too damped to count as a plasmon. The lowest zero that is sharp, or has little loss, is the plasmon at 16.50 eV.", "Up to 8 eV, the mean ε₂ of the transitions between bands has local peaks of 9.6 at 2.3 eV and 12 at 3.9 eV. For light polarised along c, the ε₂ of the transitions between bands is already over 1 at 0.3 eV, the lowest energy that is looked at, so no onset is given. A clear window, in which it stays under 1 just above the plasmon, is looked for only where the plasmon lies under 5 eV.", "At 633 nm, by axis, ε is −1.4 + 8.4i across c and −7.1 + 6.5i along c. Depending on the polarisation, it reflects 43% across c and 65% along c, a contrast of 22 points.", "Between 0.5 and 5 eV, a small sphere of it in water absorbs with its most prominent peak at 3.00 eV, where its cross-section for each volume is 31 μm² per μm³ and ε is −2.5 + 6.6i for the polarisation that absorbs most. By 5 eV that cross-section has risen further, to 56. The sphere's plasmon needs ε₁ near −3.5 and a small ε₂.", "From 4.95 eV to 6.81 eV, ε₁ is negative for one polarisation and positive for another, and that is the widest of several such stretches. But to count as hyperbolic it has to be larger in size than ε₂ in both, and no such range is 0.05 eV wide. Within that stretch it comes nearest at 6.52 eV, where ε is 1.6 + 6.7i across c and −1.4 + 6.0i along c."]}, "run_times": {"this_property": ["r²SCAN single point with independent-particle optics (6 atoms, 704 k-points, 74 bands, k·p interpolation between the k-points): 42 s on 4 vCPUs (AMD EPYC)."]}}